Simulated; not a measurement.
{"formula": "ScAlO3", "space_group": "R-3", "property": "Seebeck coefficient against doping and temperature", "of": {"carriers": "electrons"}, "method": {"name": "Boltzmann equation at a constant relaxation time, on r²SCAN's bands with spin–orbit coupling", "program": "The DFT code and BoltzTraP2 26.3.1", "known_error": "In our only tests with gaps over 1 eV in r²SCAN, on three oxides and TiCoSb, whose gaps reach 2.2 eV, it fell short of all 14 measured coefficients, typically by a third."}, "notes": ["BoltzTraP2 interpolated the bands from 336 k-points that symmetry leaves distinct, and misses further points near the edges by about 2 meV.", "Each mass is that of one parabolic band with as many electrons and the same conductivity or Seebeck coefficient.", "The values without an axis are for grains of all orientations side by side.", "While one sign of carrier conducts, the coefficient depends on how the relaxation time changes with energy, and not on its length. The second set of values has scattering in proportion to the density of states, which in doped crystals missed measurements by more, nearly always falling short, and sometimes had the wrong sign.", "Doping only moves the Fermi level in the static crystal's bands, which is crude at 10²¹ per cm³. Phonon drag and polarons are left out, and whether the crystal can be so doped or so heated isn't calculated.", "The remaining notes are on the crystal's structure and ground state.", "The gap in r²SCAN is typically 20 to 30% too narrow, by our tests."], "caution": "Some of these results are doubtful; see the notes after them.", "values": {"net_doping_per_cm3": [1e+18, 1e+19, 1e+20, 1e+21], "seebeck_coefficient_microvolt_per_K": {"300 K": [-781, -583, -385, -190], "600 K": [-846, -648, -449, -252], "900 K": [-882, -683, -485, -287]}, "seebeck_coefficient_with_scattering_by_density_of_states_microvolt_per_K": {"300 K": [-749, -551, -354, -165], "600 K": [-828, -630, -432, -237], "900 K": [-868, -670, -472, -275]}, "seebeck_coefficient_by_axis_microvolt_per_K": {"a": {"300 K": [-785, -586, -388, -194], "600 K": [-851, -653, -454, -257], "900 K": [-886, -687, -489, -291]}, "c": {"300 K": [-769, -571, -372, -177], "600 K": [-826, -627, -429, -231], "900 K": [-862, -664, -466, -268]}}, "conductivity_over_relaxation_time_1e18_per_ohm_m_s": {"300 K": [0.0088, 0.088, 0.88, 8.6], "600 K": [0.0076, 0.076, 0.76, 7.4], "900 K": [0.0068, 0.068, 0.67, 6.6]}, "conductivity_over_relaxation_time_by_axis_1e18_per_ohm_m_s": {"a": {"300 K": [0.01, 0.1, 1.0, 10], "600 K": [0.0091, 0.091, 0.91, 8.9], "900 K": [0.0083, 0.083, 0.83, 8.2]}, "c": {"300 K": [0.0061, 0.061, 0.6, 5.7], "600 K": [0.0046, 0.046, 0.45, 4.3], "900 K": [0.0037, 0.037, 0.37, 3.5]}}, "fermi_level_above_the_conduction_band_bottom_eV": {"300 K": [-0.18, -0.12, -0.06, 0.01], "600 K": [-0.4, -0.28, -0.16, -0.04], "900 K": [-0.64, -0.46, -0.29, -0.1]}, "conductivity_mass_in_electron_masses": {"300 K": [3.2, 3.2, 3.2, 3.3], "600 K": [3.7, 3.7, 3.7, 3.8], "900 K": [4.2, 4.2, 4.2, 4.3]}, "seebeck_mass_in_electron_masses": {"300 K": [9.3, 9.3, 9.2, 8.8], "600 K": [7.7, 7.7, 7.6, 7.4], "900 K": [6.7, 6.7, 6.7, 6.6]}, "highest_power_factor_over_relaxation_time_1e10_W_per_m_K2_s": {"300 K": 31, "600 K": 47, "900 K": 54}, "doping_at_that_power_factor_per_cm3": {"300 K": 1e+21, "600 K": 1e+21, "900 K": 1e+21}, "seebeck_coefficient_at_that_power_factor_microvolt_per_K": {"300 K": -190, "600 K": -252, "900 K": -287}, "gap_of_these_bands_eV": 5.03}, "structure": {"cell": {"a": 5.031, "c": 13.729}, "sites": [["Sc", "6c", 0, 0, 0.1382], ["Al", "6c", 0, 0, 0.347], ["O", "18f", 0.0189, 0.3776, 0.9221]], "relaxed_in": "r²SCAN", "starting_structure": "a calculated one from the Open Quantum Materials Database"}, "ground_state": {"method": "r²SCAN", "program": "dft", "energy_above_hull_meV_per_atom": 70, "magnetic_order": "none"}, "notes_on_the_results": {"notes": ["The bands have a gap of 5.03 eV, against a gap of 5.04 eV without spin–orbit coupling.", "Within 0.3 eV of their bottom, the conduction bands have minima at the zone-boundary point k = (0, 0.5, 1) (3 valleys) and at a point near k = (0.3, 0.3, 0.81) (2 valleys, 0.16 eV higher). Here k is in the reciprocal axes of the conventional cell. Valleys with a barrier of under 15 meV between them count as one.", "The highest power factor is sought among the dopings of 10¹⁷ to 10²¹ per cm³ that give the coefficient the carriers' own sign, and leave the Fermi level within 0.5 eV of the gap. At 300, 600 and 900 K it is still rising at one of those limits.", "The remaining notes are on the crystal's structure and ground state.", "Another structure of this formula, a measured one (COD 1544886) in space group Pnma, lies 55 meV per atom below the crystal."]}, "run_times": {"this_property": ["r²SCAN+SOC single point with band energies, 2 runs (10 atoms, 98 k-points): 8 s (bands at 74 k-points) and 18 s (bands at 302 k-points) on 16 vCPUs (Intel Xeon).", "BoltzTraP2, band interpolation and Boltzmann transport (10 atoms, 10 bands, 336 irreducible k-points): 9 s on 4 vCPUs (AMD EPYC).", "BoltzTraP2, band interpolation and search for valleys (10 atoms, 10 bands, 336 irreducible k-points): 4 s on 4 vCPUs (AMD EPYC).", "Together these used 7.8 vCPU-minutes."]}}